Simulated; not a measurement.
{"film": "amorphous InGaZnO₄ (cooled at 3 K/ps)", "defect": "two H in an oxygen vacancy", "method": "Plane-wave PAW DFT in VASP 6.6.1, with the potentials In_d, Ga_d_GW, Zn, O and H, at 450 eV, in a periodic amorphous cell of about 72 metal atoms, made self-consistent at the one k-point (¼, ¼, ¼). Each run begins with a rough one in PBEsol, which in a charged cell gives a BRMIX warning, as it starts from neutral atoms. Every run is a single point at a structure that r²SCAN relaxed in our DFT code, in a cell that a learned potential had quenched. A defect's structure is a minimum from a search about one site. It needn't be the lowest there, nor its charge the stable one. The cell has one defect for about 100 O, and a uniform background cancels any charge. Its O are matched to the perfect film's by the least movement, which also names any vacant site, and a distance from the defect is from the nearest of that site and its H. r²SCAN and LAK are meta-GGAs, and HSE06 is a screened hybrid. A shift is a core electron's binding energy, as XPS sees it, less its element's mean in the perfect cell. An initial-state shift has no hole, and is that of the depth of r²SCAN's 1s level, for the metals too. A shift with the hole comes from the cost in total energy of taking an electron from one atom's O 1s, In 3d, Ga 2p or Zn 2p shell and out of the cell, while the valence electrons relax, without spin, and the atoms and the other core electrons are held. That cost less the 1s level's depth is set against its mean over eight O, or two atoms of that metal, drawn at random from the perfect cell, and the difference is added to the initial-state shift. A defect's cell is aligned with the perfect one on the levels of the half of the atoms that lie furthest from the defect. The atoms described are any hydroxyl's O, the nearest metal to any H on metal and, where electrons are trapped, the nearby metal or pair of metals whose spheres gain most s electrons in r²SCAN. Beside an H, those must also match the metals that hold the electrons in our DFT code. If that leaves no O or no metal, the most changed one is added, which is that within 4 Å whose 1s level the defect moves most, up or down. In, Ga and Zn count as bonded to O within 2.65, 2.35 and 2.5 Å, and to H within 2.45, 2.2 and 2.25, and H to O within 1.3. Sites with no such form, which can be most of them, give no value. Two sites that lead to one form count once, and a quantity is over those that have it in all its methods.", "film's_making": "The film is modelled by 8 cubic, periodic and stoichiometric cells of 168 atoms, with no surface and no hydrogen of their own. A learned potential cooled each from a melt, at 3 K/ps from 1,900 to 700 K, at no pressure. r²SCAN relaxed the cells to zero pressure, though a cube keeps a shear stress of about 1 GPa, and aged them: it put a vacancy (neutral, and +2) or a proton at each O, or a hydride beside each metal atom, relaxed, undid that and relaxed again, and kept any form that was over 0.04 eV lower with no O–O or metal–metal bond. A wider search can still find lower ones. A sputtered or ALD film isn't made so, and its structure may differ.", "known_errors": "An initial-state shift can have the wrong sign beside a defect: in our first 450 or so defects, r²SCAN's hole added 0.4 to 1.0 eV at a hydroxyl, and took 0.3 to 1.0 eV from a metal with trapped electrons, 0.2 ± 0.1 from a hydride's metal and 0.1 ± 0.2 from an O beside a vacancy. Beside a charged defect that was alone, with no free carriers, the shifts would be roughly 0.2 eV higher for each positive charge and lower for each negative one, which can be 100% of them, and that isn't added. The few drawn atoms leave the zero of the shifts with a hole unsure by about 0.04 eV, or 8% of a shift of 0.5 eV. In five defects' cells, a cutoff of 600 eV or four k-points moved r²SCAN's shifts by at most 0.01 eV, or 2% of their mean size. Between gases, such shifts were within about 5% of those of PySCF with all electrons, though each metal had only two or three gases. No larger cell was tried, and no second code has repeated a film.", "lab_check": "Against hydroxyls' measured O 1s shifts in eight crystalline hydroxides and oxyhydroxides, r²SCAN's were 14% (0.16 eV) off on average, mostly too small, which passes our bar of 25%. LAK's and HSE06's were 12% off. In amorphous InGaZnO₄, ZnGa₂O₄ and ZnAl₂O₄, seven separations of O 1s from a metal's line, less the same in that metal's own oxide, were 92% (0.23 eV) off in r²SCAN, which misses that bar, though the sources themselves scatter by 0.1 to 0.3 eV. The shifts of metal–metal bonds in GaSe and InSe had the right sign and were 33% too small, but are too few for a test. No shift at a vacancy or a hydride was checked.", "summary_of": "XPS shifts", "density_g/cm³": 5.88, "cells": 8, "the Ga 2p shift of the nearest metal to an H on metal at charge +2, with the hole, in eV": {"values": 5, "how_many_of_those_are_of_a_form_that": {"leaves a lasting rearrangement of the film": 2}, "mean": {"r²SCAN": 0.22, "LAK": 0.22, "HSE06": 0.24}, "standard_deviation": {"r²SCAN": 0.2, "LAK": 0.2, "HSE06": 0.22}, "least": {"r²SCAN": -0.05, "LAK": -0.04, "HSE06": -0.04}, "most": {"r²SCAN": 0.45, "LAK": 0.44, "HSE06": 0.5}}, "the Ga 2p shift of the nearest metal to an H on metal at charge 0, with the hole, in eV": {"values": 5, "how_many_of_those_are_of_a_form_that": {"leaves a lasting rearrangement of the film": 1}, "mean": {"r²SCAN": -0.02, "LAK": -0.02, "HSE06": -0.01}, "standard_deviation": {"r²SCAN": 0.16, "LAK": 0.16, "HSE06": 0.15}, "least": {"r²SCAN": -0.21, "LAK": -0.25, "HSE06": -0.19}, "most": {"r²SCAN": 0.22, "LAK": 0.2, "HSE06": 0.22}}, "the In 3d shift of the nearest metal to an H on metal at charge 0, with the hole, in eV": {"values": 7, "how_many_of_those_are_of_a_form_that": {"leaves a lasting rearrangement of the film": 1}, "mean": {"r²SCAN": 0.05, "LAK": 0.05, "HSE06": 0.05}, "standard_deviation": {"r²SCAN": 0.31, "LAK": 0.32, "HSE06": 0.32}, "least": {"r²SCAN": -0.33, "LAK": -0.31, "HSE06": -0.32}, "most": {"r²SCAN": 0.48, "LAK": 0.52, "HSE06": 0.51}}, "the O 1s shift of a hydroxyl's O at charge +2, with the hole, in eV": {"values": 8, "how_many_of_those_are_of_a_form_that": {"leaves a lasting rearrangement of the film": 2}, "mean": {"r²SCAN": 1.4, "LAK": 1.53, "HSE06": 1.42}, "standard_deviation": {"r²SCAN": 0.45, "LAK": 0.47, "HSE06": 0.47}, "least": {"r²SCAN": 0.65, "LAK": 0.73, "HSE06": 0.63}, "most": {"r²SCAN": 1.95, "LAK": 2.11, "HSE06": 1.97}}, "the O 1s shift of the most changed O within 4 Å at charge 0, with the hole, in eV": {"values": 8, "how_many_of_those_are_of_a_form_that": {"leaves a lasting rearrangement of the film": 1}, "mean": {"r²SCAN": -0.17, "LAK": -0.16, "HSE06": -0.16}, "standard_deviation": {"r²SCAN": 0.35, "LAK": 0.37, "HSE06": 0.37}, "least": {"r²SCAN": -0.68, "LAK": -0.68, "HSE06": -0.69}, "most": {"r²SCAN": 0.25, "LAK": 0.29, "HSE06": 0.26}}, "the Zn 2p shift of the nearest metal to an H on metal at charge 0, with the hole, in eV": {"values": 4, "mean": {"r²SCAN": 0.1, "LAK": 0.07, "HSE06": 0.06}, "standard_deviation": {"r²SCAN": 0.13, "LAK": 0.11, "HSE06": 0.15}, "least": {"r²SCAN": -0.07, "LAK": -0.07, "HSE06": -0.15}, "most": {"r²SCAN": 0.2, "LAK": 0.18, "HSE06": 0.18}}, "the change from the perfect film in the mean initial-state shift of the O other than a hydroxyl's within 4 Å of the defect at charge +2, in eV": {"values": 8, "how_many_of_those_are_of_a_form_that": {"leaves a lasting rearrangement of the film": 2}, "mean": {"r²SCAN": 0.16}, "standard_deviation": {"r²SCAN": 0.07}, "least": {"r²SCAN": 0.02}, "most": {"r²SCAN": 0.24}}, "the change from the perfect film in the mean initial-state shift of the O within 4 Å of the defect at charge 0, in eV": {"values": 8, "how_many_of_those_are_of_a_form_that": {"leaves a lasting rearrangement of the film": 1}, "mean": {"r²SCAN": 0.0}, "standard_deviation": {"r²SCAN": 0.1}, "least": {"r²SCAN": -0.13}, "most": {"r²SCAN": 0.15}}, "the change from the perfect film in the number of the cell's O other than a hydroxyl's with an initial-state shift of over +0.8 eV at charge +2": {"values": 8, "how_many_of_those_are_of_a_form_that": {"leaves a lasting rearrangement of the film": 2}, "mean": {"r²SCAN": 0.25}, "standard_deviation": {"r²SCAN": 1.49}, "least": {"r²SCAN": -2.0}, "most": {"r²SCAN": 3.0}}, "the change from the perfect film in the number of the cell's O with an initial-state shift of over +0.8 eV at charge 0": {"values": 8, "how_many_of_those_are_of_a_form_that": {"leaves a lasting rearrangement of the film": 1}, "mean": {"r²SCAN": -0.25}, "standard_deviation": {"r²SCAN": 0.71}, "least": {"r²SCAN": -1.0}, "most": {"r²SCAN": 1.0}}}